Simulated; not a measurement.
{"material": "amorphous Ho₀.₇Al₀.₃O₁.₅ on GaN", "family": "amorphous insulators on GaN and silicon carbide", "design": {"channel": "GaN", "host": "Ho", "guest": "Al", "share": 0.3, "nitrogen": 0}, "what": "one periodic stack of amorphous Ho₀.₇Al₀.₃O₁.₅ and GaN(0001), with two interfaces", "formula": "Al13Ga120Ho31H18N120O75", "method": "Quenched from the melt with the learned potential PET-MAD, and partly relaxed in r²SCAN (our DFT code) with the channel's inner planes held. The barriers use this stack's line-up, HSE06 edges for the channel, and dielectric-dependent PBE0 edges for the vibrating glass. The channel is two mirrored halves, whose backs are capped with hydrogen and face each other across a gap.", "check_against_measurements": {"summary": "Barriers for holes were compared with 18 photoemission values from three groups, mostly of simple oxides on GaN. A change of insulator within one group's values was 0.63 eV off, against 1.03 eV for predicting no change, but among the metal oxides alone it was hardly better than predicting no change. Barriers for electrons failed the same check (1.6 eV off, no better than no change), and oxynitrides, the interface's own dipole and the other properties are unchecked.", "properties": {"barrier for holes": {"bar": "missed, with an error in a change of 0.63 eV, where 0.5 was allowed and predicting no change gives 1.03", "least_change_taken_as_resolved": "0.65 eV"}}, "failed": {"barrier for electrons": "an error in a change of 1.63 eV, against a bar of 0.50 and 1.60 for predicting no change"}}, "known_limit": "Against 12 measured cases on GaN and SiC, ten of this method's conduction edges were within about 0.8 eV, as often high as low. MgO's was about 3 eV too low, and that of an oxide of Al and Ti 1.5 eV too high. So a change in the barrier for electrons between insulators was no better than predicting none. Where our DFT code holds a lanthanide's 4f shell in the core, it uses pslibrary's PAW files with an added f projector. That projector was set by agreement with VASP, so a repeat in VASP isn't wholly independent.", "caveats": ["The learned potential treated Ho as Y. DFT has Ho with its 4f shell in the core, so the edges leave out any 4f levels.", "By our own rule, a cell is partly crystallised if its cations' strongest Bragg peak is over half a perfect crystal's. Glassy ones have 0.15 to 0.4 of it, and some lie between.", "The hybrid's gaps of these glasses can miss those of real films by about 2 eV either way. Silica's is 9.9 eV against a measured 8.9 (Afanas'ev and Stesmans, 2000), and MgO's barriers on GaN are 2.3 eV for holes and 0.1 for electrons, against a measured 1.2 and 2.8 (Supardan and colleagues, 2019)."], "quench_ps": 13.8, "partly_crystallised": false, "strongest_bragg_peak_of_the_cations": 0.197, "barriers_ev": {"electrons": 1.408, "holes": 1.499}, "r2scan_gap_at_one_k_point_ev": 2.389, "largest_force_left_ev_angstrom": 0.066, "structure_from_learned_potential": {"lattice_angstrom": [[9.567, 5.524, 0.0], [-9.567, 5.524, 0.0], [0.0, 0.0, 46.87]], "sites_fractional": [["Ga", 0.9971, 0.4999, 0.5957], ["Ga", 0.1692, 0.838, 0.5978], ["Ga", 0.9962, 0.997, 0.599], ["Ga", 0.1655, 0.3312, 0.5965], ["Ga", 0.3254, 0.6632, 0.5984], ["Ga", 0.3338, 0.1692, 0.601], ["Ga", 0.4942, 0.5011, 0.6001], ["Ga", 0.662, 0.8335, 0.5985], ["Ga", 0.5024, 0.0049, 0.5978], ["Ga", 0.661, 0.335, 0.5994], ["Ga", 0.832, 0.6635, 0.5977], ["Ga", 0.8328, 0.1699, 0.6001], ["N", 0.1639, 0.6692, 0.5841], ["N", 0.3348, 0.0048, 0.5851], ["N", 0.165, 0.1618, 0.5852], ["N", 0.3309, 0.5003, 0.5841], ["N", 0.4951, 0.8322, 0.5854], ["N", 0.4955, 0.3351, 0.5857], ["N", 0.6649, 0.6671, 0.5858], ["N", 0.8305, 0.0011, 0.5859], ["N", 0.6684, 0.172, 0.5849], ["N", 0.8283, 0.4975, 0.5841], ["N", 0.9988, 0.8325, 0.5849], ["N", 0.998, 0.3321, 0.5843], ["Ga", 0.1668, 0.6674, 0.5428], ["Ga", 0.3338, 0.0014, 0.5434], ["Ga", 0.1671, 0.1654, 0.5435], ["Ga", 0.3337, 0.5003, 0.543], ["Ga", 0.4992, 0.8331, 0.5434], ["Ga", 0.4991, 0.3334, 0.5439], ["Ga", 0.6661, 0.6664, 0.5437], ["Ga", 0.8331, 0.0006, 0.5438], ["Ga", 0.6676, 0.1681, 0.5435], ["Ga", 0.8319, 0.4993, 0.5428], ["Ga", 0.9999, 0.8333, 0.5432], ["Ga", 0.9993, 0.3324, 0.5429], ["N", 0.0, 0.5, 0.5296], ["N", 0.1667, 0.8333, 0.5296], ["N", 0.0, 0.0, 0.5296], ["N", 0.1667, 0.3333, 0.5296], ["N", 0.3333, 0.6667, 0.5296], ["N", 0.3333, 0.1667, 0.5296], ["N", 0.5, 0.5, 0.5296], ["N", 0.6667, 0.8333, 0.5296], ["N", 0.5, 0.0, 0.5296], ["N", 0.6667, 0.3333, 0.5296], ["N", 0.8333, 0.6667, 0.5296], ["N", 0.8333, 0.1667, 0.5296], ["Ga", 0.0, 0.5, 0.4878], ["Ga", 0.1667, 0.8333, 0.4878], ["Ga", 0.0, 0.0, 0.4878], ["Ga", 0.1667, 0.3333, 0.4878], ["Ga", 0.3333, 0.6667, 0.4878], ["Ga", 0.3333, 0.1667, 0.4878], ["Ga", 0.5, 0.5, 0.4878], ["Ga", 0.6667, 0.8333, 0.4878], ["Ga", 0.5, 0.0, 0.4878], ["Ga", 0.6667, 0.3333, 0.4878], ["Ga", 0.8333, 0.6667, 0.4878], ["Ga", 0.8333, 0.1667, 0.4878], ["N", 0.1667, 0.6667, 0.4741], ["N", 0.3333, 1.0, 0.4741], ["N", 0.1667, 0.1667, 0.4741], ["N", 0.3333, 0.5, 0.4741], ["N", 0.5, 0.8333, 0.4741], ["N", 0.5, 0.3333, 0.4741], ["N", 0.6667, 0.6667, 0.4741], ["N", 0.8333, 1.0, 0.4741], ["N", 0.6667, 0.1667, 0.4741], ["N", 0.8333, 0.5, 0.4741], ["N", 0.0, 0.8333, 0.4741], ["N", 1.0, 0.3333, 0.4741], ["Ga", 0.1667, 0.6667, 0.4324], ["Ga", 0.3333, 1.0, 0.4324], ["Ga", 0.1667, 0.1667, 0.4324], ["Ga", 0.3333, 0.5, 0.4324], ["Ga", 0.5, 0.8333, 0.4324], ["Ga", 0.5, 0.3333, 0.4324], ["Ga", 0.6667, 0.6667, 0.4324], ["Ga", 0.8333, 1.0, 0.4324], ["Ga", 0.6667, 0.1667, 0.4324], ["Ga", 0.8333, 0.5, 0.4324], ["Ga", 0.0, 0.8333, 0.4324], ["Ga", 1.0, 0.3333, 0.4324], ["N", 0.0, 0.5, 0.4187], ["N", 0.1667, 0.8333, 0.4187], ["N", 0.0, 0.0, 0.4187], ["N", 0.1667, 0.3333, 0.4187], ["N", 0.3333, 0.6667, 0.4187], ["N", 0.3333, 0.1667, 0.4187], ["N", 0.5, 0.5, 0.4187], ["N", 0.6667, 0.8333, 0.4187], ["N", 0.5, 0.0, 0.4187], ["N", 0.6667, 0.3333, 0.4187], ["N", 0.8333, 0.6667, 0.4187], ["N", 0.8333, 0.1667, 0.4187], ["Ga", 0.0, 0.5, 0.377], ["Ga", 0.1667, 0.8333, 0.377], ["Ga", 0.0, 0.0, 0.377], ["Ga", 0.1667, 0.3333, 0.377], ["Ga", 0.3333, 0.6667, 0.377], ["Ga", 0.3333, 0.1667, 0.377], ["Ga", 0.5, 0.5, 0.377], ["Ga", 0.6667, 0.8333, 0.377], ["Ga", 0.5, 0.0, 0.377], ["Ga", 0.6667, 0.3333, 0.377], ["Ga", 0.8333, 0.6667, 0.377], ["Ga", 0.8333, 0.1667, 0.377], ["N", 0.1667, 0.6667, 0.3633], ["N", 0.3333, 1.0, 0.3633], ["N", 0.1667, 0.1667, 0.3633], ["N", 0.3333, 0.5, 0.3633], ["N", 0.5, 0.8333, 0.3633], ["N", 0.5, 0.3333, 0.3633], ["N", 0.6667, 0.6667, 0.3633], ["N", 0.8333, 1.0, 0.3633], ["N", 0.6667, 0.1667, 0.3633], ["N", 0.8333, 0.5, 0.3633], ["N", 0.0, 0.8333, 0.3633], ["N", 1.0, 0.3333, 0.3633], ["H", 0.3333, 1.0, 0.3416], ["H", 0.1667, 0.1667, 0.3416], ["H", 0.3333, 0.5, 0.3416], ["H", 0.5, 0.8333, 0.3416], ["H", 0.6667, 0.6667, 0.3416], ["H", 0.6667, 0.1667, 0.3416], ["H", 0.8333, 0.5, 0.3416], ["H", 0.0, 0.8333, 0.3416], ["H", 1.0, 0.3333, 0.3416], ["Ga", 0.9995, 0.499, 0.9978], ["Ga", 0.1657, 0.8379, 0.9999], ["Ga", 0.9978, 0.0023, 0.0028], ["Ga", 0.1607, 0.3289, 0.9975], ["Ga", 0.3331, 0.6676, 0.9972], ["Ga", 0.3338, 0.1697, 1.0], ["Ga", 0.4995, 0.499, 0.0075], ["Ga", 0.6678, 0.8353, 0.0003], ["Ga", 0.5012, 0.0025, 0.9992], ["Ga", 0.6713, 0.3396, 0.9983], ["Ga", 0.8346, 0.6673, 0.9994], ["Ga", 0.8326, 0.1685, 0.0022], ["N", 0.167, 0.6683, 0.012], ["N", 0.3357, 0.0031, 0.0135], ["N", 0.1673, 0.1693, 0.014], ["N", 0.3307, 0.499, 0.0123], ["N", 0.4993, 0.8328, 0.0129], ["N", 0.5014, 0.3337, 0.0145], ["N", 0.6667, 0.6679, 0.0136], ["N", 0.8299, 0.9997, 0.0155], ["N", 0.6643, 0.1704, 0.0137], ["N", 0.8364, 0.5038, 0.0135], ["N", 0.9986, 0.8335, 0.0145], ["N", 0.0011, 0.3354, 0.0139], ["Ga", 0.1663, 0.6665, 0.0543], ["Ga", 0.3338, 0.0001, 0.0551], ["Ga", 0.1672, 0.1678, 0.0553], ["Ga", 0.3306, 0.4998, 0.0554], ["Ga", 0.4996, 0.8333, 0.0548], ["Ga", 0.5005, 0.3313, 0.0562], ["Ga", 0.6689, 0.6688, 0.0562], ["Ga", 0.8329, 0.0002, 0.0563], ["Ga", 0.6659, 0.1671, 0.0551], ["Ga", 0.8342, 0.5002, 0.0548], ["Ga", 0.0003, 0.833, 0.0556], ["Ga", 0.0005, 0.3342, 0.0551], ["N", 0.0, 0.5, 0.0691], ["N", 0.1667, 0.8333, 0.0691], ["N", 0.0, 0.0, 0.0691], ["N", 0.1667, 0.3333, 0.0691], ["N", 0.3333, 0.6667, 0.0691], ["N", 0.3333, 0.1667, 0.0691], ["N", 0.5, 0.5, 0.0691], ["N", 0.6667, 0.8333, 0.0691], ["N", 0.5, 0.0, 0.0691], ["N", 0.6667, 0.3333, 0.0691], ["N", 0.8333, 0.6667, 0.0691], ["N", 0.8333, 0.1667, 0.0691], ["Ga", 0.0, 0.5, 0.1108], ["Ga", 0.1667, 0.8333, 0.1108], ["Ga", 0.0, 0.0, 0.1108], ["Ga", 0.1667, 0.3333, 0.1108], ["Ga", 0.3333, 0.6667, 0.1108], ["Ga", 0.3333, 0.1667, 0.1108], ["Ga", 0.5, 0.5, 0.1108], ["Ga", 0.6667, 0.8333, 0.1108], ["Ga", 0.5, 0.0, 0.1108], ["Ga", 0.6667, 0.3333, 0.1108], ["Ga", 0.8333, 0.6667, 0.1108], ["Ga", 0.8333, 0.1667, 0.1108], ["N", 0.1667, 0.6667, 0.1245], ["N", 0.3333, 1.0, 0.1245], ["N", 0.1667, 0.1667, 0.1245], ["N", 0.3333, 0.5, 0.1245], ["N", 0.5, 0.8333, 0.1245], ["N", 0.5, 0.3333, 0.1245], ["N", 0.6667, 0.6667, 0.1245], ["N", 0.8333, 1.0, 0.1245], ["N", 0.6667, 0.1667, 0.1245], ["N", 0.8333, 0.5, 0.1245], ["N", 0.0, 0.8333, 0.1245], ["N", 1.0, 0.3333, 0.1245], ["Ga", 0.1667, 0.6667, 0.1662], ["Ga", 0.3333, 1.0, 0.1662], ["Ga", 0.1667, 0.1667, 0.1662], ["Ga", 0.3333, 0.5, 0.1662], ["Ga", 0.5, 0.8333, 0.1662], ["Ga", 0.5, 0.3333, 0.1662], ["Ga", 0.6667, 0.6667, 0.1662], ["Ga", 0.8333, 1.0, 0.1662], ["Ga", 0.6667, 0.1667, 0.1662], ["Ga", 0.8333, 0.5, 0.1662], ["Ga", 0.0, 0.8333, 0.1662], ["Ga", 1.0, 0.3333, 0.1662], ["N", 0.0, 0.5, 0.1799], ["N", 0.1667, 0.8333, 0.1799], ["N", 0.0, 0.0, 0.1799], ["N", 0.1667, 0.3333, 0.1799], ["N", 0.3333, 0.6667, 0.1799], ["N", 0.3333, 0.1667, 0.1799], ["N", 0.5, 0.5, 0.1799], ["N", 0.6667, 0.8333, 0.1799], ["N", 0.5, 0.0, 0.1799], ["N", 0.6667, 0.3333, 0.1799], ["N", 0.8333, 0.6667, 0.1799], ["N", 0.8333, 0.1667, 0.1799], ["Ga", 0.0, 0.5, 0.2216], ["Ga", 0.1667, 0.8333, 0.2216], ["Ga", 0.0, 0.0, 0.2216], ["Ga", 0.1667, 0.3333, 0.2216], ["Ga", 0.3333, 0.6667, 0.2216], ["Ga", 0.3333, 0.1667, 0.2216], ["Ga", 0.5, 0.5, 0.2216], ["Ga", 0.6667, 0.8333, 0.2216], ["Ga", 0.5, 0.0, 0.2216], ["Ga", 0.6667, 0.3333, 0.2216], ["Ga", 0.8333, 0.6667, 0.2216], ["Ga", 0.8333, 0.1667, 0.2216], ["N", 0.1667, 0.6667, 0.2353], ["N", 0.3333, 1.0, 0.2353], ["N", 0.1667, 0.1667, 0.2353], ["N", 0.3333, 0.5, 0.2353], ["N", 0.5, 0.8333, 0.2353], ["N", 0.5, 0.3333, 0.2353], ["N", 0.6667, 0.6667, 0.2353], ["N", 0.8333, 1.0, 0.2353], ["N", 0.6667, 0.1667, 0.2353], ["N", 0.8333, 0.5, 0.2353], ["N", 0.0, 0.8333, 0.2353], ["N", 1.0, 0.3333, 0.2353], ["H", 0.3333, 1.0, 0.2571], ["H", 0.1667, 0.1667, 0.2571], ["H", 0.3333, 0.5, 0.2571], ["H", 0.5, 0.8333, 0.2571], ["H", 0.6667, 0.6667, 0.2571], ["H", 0.6667, 0.1667, 0.2571], ["H", 0.8333, 0.5, 0.2571], ["H", 0.0, 0.8333, 0.2571], ["H", 1.0, 0.3333, 0.2571], ["O", 0.5573, 0.5079, 0.8365], ["Ho", 0.0919, 0.9145, 0.7372], ["O", 0.3256, 0.0388, 0.8064], ["Ho", 0.1397, 0.4572, 0.662], ["O", 0.0793, 0.9478, 0.786], ["O", 0.8297, 0.6895, 0.9604], ["Ho", 0.8121, 0.8049, 0.6621], ["Ho", 0.9588, 0.3069, 0.9321], ["O", 0.0846, 0.2725, 0.6937], ["Ho", 0.3176, 0.7056, 0.7313], ["Ho", 0.1471, 0.1515, 0.6619], ["O", 0.1508, 0.3316, 0.9587], ["Al", 0.8489, 0.848, 0.9468], ["Al", 0.4524, 0.3276, 0.8321], ["O", 0.98, 0.4778, 0.9592], ["O", 0.8673, 0.7798, 0.8215], ["O", 0.672, 0.7279, 0.7757], ["Ho", 0.9111, 0.7944, 0.8695], ["Ho", 0.7589, 0.3477, 0.8642], ["Ho", 0.125, 0.3568, 0.8363], ["O", 0.1859, 0.8487, 0.6377], ["O", 0.674, 0.9506, 0.7971], ["O", 0.198, 0.0375, 0.6983], ["Al", 0.0094, 0.5443, 0.821], ["O", 0.6034, 0.1589, 0.8013], ["Ho", 0.576, 0.5726, 0.8804], ["O", 0.7872, 0.5751, 0.8843], ["O", 0.9858, 0.9794, 0.6389], ["O", 0.4836, 0.5108, 0.6391], ["Ho", 0.5092, 0.2603, 0.9303], ["O", 0.6549, 0.3534, 0.6389], ["Ho", 0.2263, 0.1837, 0.7877], ["O", 0.3327, 0.0633, 0.9091], ["Al", 0.6055, 0.0279, 0.8206], ["O", 0.1446, 0.7239, 0.8133], ["O", 0.8463, 0.6598, 0.6375], ["O", 0.4721, 0.3111, 0.7942], ["O", 0.3346, 0.1697, 0.6416], ["O", 0.6529, 0.8327, 0.639], ["O", 0.301, 0.5444, 0.6969], ["O", 0.1565, 0.3115, 0.6352], ["O", 0.1373, 0.9141, 0.8507], ["O", 0.696, 0.8553, 0.9598], ["O", 0.6689, 0.3695, 0.9606], ["Ho", 0.89, 0.5681, 0.9283], ["Ho", 0.2148, 0.6167, 0.8803], ["Al", 0.4662, 0.1549, 0.7799], ["O", 0.357, 0.3337, 0.7065], ["Ho", 0.3115, 0.8271, 0.934], ["O", 0.1415, 0.7482, 0.7358], ["Ho", 0.8745, 0.9411, 0.7937], ["O", 0.6247, 0.6347, 0.6882], ["Al", 0.5645, 0.8068, 0.7746], ["O", 0.0302, 0.4317, 0.7974], ["O", 0.3204, 0.1108, 0.7516], ["O", 0.8168, 0.1521, 0.9636], ["O", 0.8099, 0.3537, 0.9083], ["O", 0.7146, 0.7931, 0.8716], ["O", 0.5536, 0.8097, 0.7372], ["O", 0.2019, 0.4844, 0.7475], ["Al", 0.1537, 0.8942, 0.8136], ["Ho", 0.358, 0.9929, 0.6648], ["O", 0.905, 0.2815, 0.7511], ["O", 0.4264, 0.6439, 0.8952], ["Ho", 0.7161, 0.761, 0.7271], ["O", 0.4789, 0.1758, 0.6962], ["O", 0.9837, 0.9964, 0.9641], ["O", 0.0376, 0.2027, 0.7991], ["O", 0.3794, 0.8598, 0.889], ["Al", 0.6779, 0.003, 0.948], ["O", 0.9019, 0.9473, 0.7462], ["Ho", 0.3229, 0.4851, 0.9306], ["O", 0.4769, 0.4267, 0.9172], ["Ho", 0.4647, 0.6747, 0.6656], ["O", 0.2957, 0.6339, 0.6371], ["O", 0.7214, 0.4122, 0.7002], ["O", 0.1459, 0.4068, 0.9], ["Ho", 0.0229, 0.6853, 0.6602], ["O", 0.7135, 0.025, 0.9126], ["O", 0.925, 0.7481, 0.7017], ["Al", 0.6379, 0.2402, 0.715], ["O", 0.9442, 0.8698, 0.9149], ["O", 0.825, 0.1784, 0.6398], ["O", 0.9913, 0.4992, 0.6351], ["O", 0.8249, 0.4744, 0.8202], ["O", 0.74, 0.1764, 0.6988], ["Ho", 0.5952, 0.8961, 0.879], ["O", 0.5164, 0.9888, 0.9594], ["Ho", 0.3596, 0.0196, 0.8641], ["Ho", 0.8141, 0.3465, 0.6625], ["O", 0.2734, 0.2799, 0.8326], ["O", 0.8039, 0.5297, 0.7637], ["O", 0.3379, 0.1874, 0.9612], ["O", 0.0067, 0.5157, 0.6885], ["O", 0.4433, 0.8862, 0.8331], ["Ho", 0.5422, 0.4094, 0.6712], ["O", 0.5193, 0.0258, 0.6367], ["O", 0.1764, 0.8694, 0.9611], ["O", 0.3393, 0.6648, 0.958], ["O", 0.6908, 0.1054, 0.8527], ["O", 0.3869, 0.7429, 0.7809], ["Ho", 0.1569, 0.024, 0.9362], ["O", 0.0077, 0.4681, 0.8544], ["O", 0.4369, 0.8561, 0.6858], ["O", 0.5976, 0.2201, 0.7507], ["O", 0.2712, 0.5819, 0.8346], ["O", 0.5147, 0.2545, 0.8585], ["O", 0.1079, 0.6766, 0.9116], ["Al", 0.3439, 0.1755, 0.7166], ["Ho", 0.7123, 0.5846, 0.8022], ["Ho", 0.7836, 0.3326, 0.7806], ["O", 0.1392, 0.2397, 0.7477], ["Al", 0.0685, 0.3417, 0.7689], ["O", 0.7904, 0.9416, 0.6937], ["Ho", 0.9089, 0.1308, 0.7215], ["Al", 0.2283, 0.3812, 0.7193], ["Ho", 0.6615, 0.0054, 0.6664], ["Ho", 0.9234, 0.5695, 0.7252], ["Al", 0.3178, 0.7331, 0.8146]]}, "structure_after_r2scan": {"lattice_angstrom": [[9.567, 5.524, 0.0], [-9.567, 5.524, 0.0], [0.0, 0.0, 46.87]], "sites_fractional": [["Ga", 0.998, 0.4976, 0.5961], ["Ga", 0.1701, 0.8359, 0.5982], ["Ga", 0.997, 0.9955, 0.5992], ["Ga", 0.1666, 0.3291, 0.597], ["Ga", 0.3262, 0.6605, 0.5991], ["Ga", 0.3348, 0.1667, 0.6011], ["Ga", 0.4954, 0.4988, 0.6005], ["Ga", 0.6628, 0.8313, 0.5989], ["Ga", 0.5035, 0.0033, 0.5981], ["Ga", 0.6623, 0.3336, 0.5997], ["Ga", 0.8337, 0.6623, 0.5979], ["Ga", 0.8332, 0.168, 0.6002], ["N", 0.1649, 0.6672, 0.5845], ["N", 0.3356, 0.0025, 0.5853], ["N", 0.1659, 0.1601, 0.5853], ["N", 0.332, 0.4984, 0.5845], ["N", 0.4959, 0.8302, 0.5858], ["N", 0.4968, 0.3334, 0.5859], ["N", 0.6661, 0.6654, 0.5861], ["N", 0.831, 0.9992, 0.5861], ["N", 0.6691, 0.1707, 0.585], ["N", 0.8298, 0.4961, 0.5843], ["N", 0.0003, 0.8315, 0.5851], ["N", 0.9993, 0.3305, 0.5845], ["Ga", 0.167, 0.6672, 0.543], ["Ga", 0.3338, 0.0011, 0.5436], ["Ga", 0.1671, 0.1653, 0.5436], ["Ga", 0.3337, 0.5, 0.5433], ["Ga", 0.4992, 0.8328, 0.5437], ["Ga", 0.4993, 0.3333, 0.544], ["Ga", 0.6662, 0.6661, 0.5439], ["Ga", 0.8332, 0.0004, 0.5439], ["Ga", 0.6676, 0.168, 0.5436], ["Ga", 0.8321, 0.4991, 0.543], ["Ga", 0.0002, 0.8333, 0.5434], ["Ga", 0.9995, 0.3323, 0.5431], ["N", 0.0, 0.5, 0.5296], ["N", 0.1667, 0.8333, 0.5296], ["N", 0.0, 0.0, 0.5296], ["N", 0.1667, 0.3333, 0.5296], ["N", 0.3333, 0.6667, 0.5296], ["N", 0.3333, 0.1667, 0.5296], ["N", 0.5, 0.5, 0.5296], ["N", 0.6667, 0.8333, 0.5296], ["N", 0.5, 0.0, 0.5296], ["N", 0.6667, 0.3333, 0.5296], ["N", 0.8333, 0.6667, 0.5296], ["N", 0.8333, 0.1667, 0.5296], ["Ga", 0.0, 0.5, 0.4878], ["Ga", 0.1667, 0.8333, 0.4878], ["Ga", 0.0, 0.0, 0.4878], ["Ga", 0.1667, 0.3333, 0.4878], ["Ga", 0.3333, 0.6667, 0.4878], ["Ga", 0.3333, 0.1667, 0.4878], ["Ga", 0.5, 0.5, 0.4878], ["Ga", 0.6667, 0.8333, 0.4878], ["Ga", 0.5, 0.0, 0.4878], ["Ga", 0.6667, 0.3333, 0.4878], ["Ga", 0.8333, 0.6667, 0.4878], ["Ga", 0.8333, 0.1667, 0.4878], ["N", 0.1667, 0.6667, 0.4741], ["N", 0.3333, 1.0, 0.4741], ["N", 0.1667, 0.1667, 0.4741], ["N", 0.3333, 0.5, 0.4741], ["N", 0.5, 0.8333, 0.4741], ["N", 0.5, 0.3333, 0.4741], ["N", 0.6667, 0.6667, 0.4741], ["N", 0.8333, 1.0, 0.4741], ["N", 0.6667, 0.1667, 0.4741], ["N", 0.8333, 0.5, 0.4741], ["N", 0.0, 0.8333, 0.4741], ["N", 1.0, 0.3333, 0.4741], ["Ga", 0.1667, 0.6667, 0.4324], ["Ga", 0.3333, 1.0, 0.4324], ["Ga", 0.1667, 0.1667, 0.4324], ["Ga", 0.3333, 0.5, 0.4324], ["Ga", 0.5, 0.8333, 0.4324], ["Ga", 0.5, 0.3333, 0.4324], ["Ga", 0.6667, 0.6667, 0.4324], ["Ga", 0.8333, 1.0, 0.4324], ["Ga", 0.6667, 0.1667, 0.4324], ["Ga", 0.8333, 0.5, 0.4324], ["Ga", 0.0, 0.8333, 0.4324], ["Ga", 1.0, 0.3333, 0.4324], ["N", 0.0, 0.5, 0.4187], ["N", 0.1667, 0.8333, 0.4187], ["N", 0.0, 0.0, 0.4187], ["N", 0.1667, 0.3333, 0.4187], ["N", 0.3333, 0.6667, 0.4187], ["N", 0.3333, 0.1667, 0.4187], ["N", 0.5, 0.5, 0.4187], ["N", 0.6667, 0.8333, 0.4187], ["N", 0.5, 0.0, 0.4187], ["N", 0.6667, 0.3333, 0.4187], ["N", 0.8333, 0.6667, 0.4187], ["N", 0.8333, 0.1667, 0.4187], ["Ga", 0.0, 0.5, 0.377], ["Ga", 0.1667, 0.8333, 0.377], ["Ga", 0.0, 0.0, 0.377], ["Ga", 0.1667, 0.3333, 0.377], ["Ga", 0.3333, 0.6667, 0.377], ["Ga", 0.3333, 0.1667, 0.377], ["Ga", 0.5, 0.5, 0.377], ["Ga", 0.6667, 0.8333, 0.377], ["Ga", 0.5, 0.0, 0.377], ["Ga", 0.6667, 0.3333, 0.377], ["Ga", 0.8333, 0.6667, 0.377], ["Ga", 0.8333, 0.1667, 0.377], ["N", 0.1667, 0.6667, 0.3633], ["N", 0.3333, 1.0, 0.3633], ["N", 0.1667, 0.1667, 0.3633], ["N", 0.3333, 0.5, 0.3633], ["N", 0.5, 0.8333, 0.3633], ["N", 0.5, 0.3333, 0.3633], ["N", 0.6667, 0.6667, 0.3633], ["N", 0.8333, 1.0, 0.3633], ["N", 0.6667, 0.1667, 0.3633], ["N", 0.8333, 0.5, 0.3633], ["N", 0.0, 0.8333, 0.3633], ["N", 1.0, 0.3333, 0.3633], ["H", 0.3333, 1.0, 0.3416], ["H", 0.1667, 0.1667, 0.3416], ["H", 0.3333, 0.5, 0.3416], ["H", 0.5, 0.8333, 0.3416], ["H", 0.6667, 0.6667, 0.3416], ["H", 0.6667, 0.1667, 0.3416], ["H", 0.8333, 0.5, 0.3416], ["H", 0.0, 0.8333, 0.3416], ["H", 1.0, 0.3333, 0.3416], ["Ga", 0.0003, 0.4995, 0.9985], ["Ga", 0.1696, 0.8366, 0.9989], ["Ga", 0.0013, 0.0024, 0.0024], ["Ga", 0.1638, 0.3308, 0.998], ["Ga", 0.3358, 0.6689, 0.9961], ["Ga", 0.3342, 0.1689, 0.9994], ["Ga", 0.5013, 0.4995, 0.0073], ["Ga", 0.6697, 0.8355, 1.0], ["Ga", 0.5003, 0.0024, 0.0011], ["Ga", 0.6723, 0.3393, 0.9977], ["Ga", 0.8372, 0.6679, 0.9989], ["Ga", 0.8322, 0.1663, 0.9998], ["N", 0.1697, 0.6678, 0.0119], ["N", 0.3346, 0.0031, 0.0139], ["N", 0.1692, 0.17, 0.0139], ["N", 0.3331, 0.5009, 0.0124], ["N", 0.5015, 0.832, 0.0131], ["N", 0.5022, 0.3333, 0.014], ["N", 0.6694, 0.6687, 0.0132], ["N", 0.8326, 0.0009, 0.0146], ["N", 0.6683, 0.1714, 0.0134], ["N", 0.8363, 0.5038, 0.0134], ["N", 0.0021, 0.8332, 0.0139], ["N", 0.9994, 0.3325, 0.0132], ["Ga", 0.1669, 0.6669, 0.0541], ["Ga", 0.3331, 0.0001, 0.0552], ["Ga", 0.1675, 0.1678, 0.0552], ["Ga", 0.3308, 0.5003, 0.0552], ["Ga", 0.4996, 0.8326, 0.0548], ["Ga", 0.5005, 0.3309, 0.0558], ["Ga", 0.6693, 0.669, 0.0559], ["Ga", 0.8332, 0.0008, 0.0557], ["Ga", 0.6673, 0.1678, 0.0549], ["Ga", 0.8339, 0.5004, 0.0547], ["Ga", 0.0008, 0.8329, 0.0552], ["Ga", 0.9996, 0.3332, 0.0547], ["N", 0.0, 0.5, 0.0691], ["N", 0.1667, 0.8333, 0.0691], ["N", 0.0, 0.0, 0.0691], ["N", 0.1667, 0.3333, 0.0691], ["N", 0.3333, 0.6667, 0.0691], ["N", 0.3333, 0.1667, 0.0691], ["N", 0.5, 0.5, 0.0691], ["N", 0.6667, 0.8333, 0.0691], ["N", 0.5, 0.0, 0.0691], ["N", 0.6667, 0.3333, 0.0691], ["N", 0.8333, 0.6667, 0.0691], ["N", 0.8333, 0.1667, 0.0691], ["Ga", 0.0, 0.5, 0.1108], ["Ga", 0.1667, 0.8333, 0.1108], ["Ga", 0.0, 0.0, 0.1108], ["Ga", 0.1667, 0.3333, 0.1108], ["Ga", 0.3333, 0.6667, 0.1108], ["Ga", 0.3333, 0.1667, 0.1108], ["Ga", 0.5, 0.5, 0.1108], ["Ga", 0.6667, 0.8333, 0.1108], ["Ga", 0.5, 0.0, 0.1108], ["Ga", 0.6667, 0.3333, 0.1108], ["Ga", 0.8333, 0.6667, 0.1108], ["Ga", 0.8333, 0.1667, 0.1108], ["N", 0.1667, 0.6667, 0.1245], ["N", 0.3333, 1.0, 0.1245], ["N", 0.1667, 0.1667, 0.1245], ["N", 0.3333, 0.5, 0.1245], ["N", 0.5, 0.8333, 0.1245], ["N", 0.5, 0.3333, 0.1245], ["N", 0.6667, 0.6667, 0.1245], ["N", 0.8333, 1.0, 0.1245], ["N", 0.6667, 0.1667, 0.1245], ["N", 0.8333, 0.5, 0.1245], ["N", 0.0, 0.8333, 0.1245], ["N", 1.0, 0.3333, 0.1245], ["Ga", 0.1667, 0.6667, 0.1662], ["Ga", 0.3333, 1.0, 0.1662], ["Ga", 0.1667, 0.1667, 0.1662], ["Ga", 0.3333, 0.5, 0.1662], ["Ga", 0.5, 0.8333, 0.1662], ["Ga", 0.5, 0.3333, 0.1662], ["Ga", 0.6667, 0.6667, 0.1662], ["Ga", 0.8333, 1.0, 0.1662], ["Ga", 0.6667, 0.1667, 0.1662], ["Ga", 0.8333, 0.5, 0.1662], ["Ga", 0.0, 0.8333, 0.1662], ["Ga", 1.0, 0.3333, 0.1662], ["N", 0.0, 0.5, 0.1799], ["N", 0.1667, 0.8333, 0.1799], ["N", 0.0, 0.0, 0.1799], ["N", 0.1667, 0.3333, 0.1799], ["N", 0.3333, 0.6667, 0.1799], ["N", 0.3333, 0.1667, 0.1799], ["N", 0.5, 0.5, 0.1799], ["N", 0.6667, 0.8333, 0.1799], ["N", 0.5, 0.0, 0.1799], ["N", 0.6667, 0.3333, 0.1799], ["N", 0.8333, 0.6667, 0.1799], ["N", 0.8333, 0.1667, 0.1799], ["Ga", 0.0, 0.5, 0.2216], ["Ga", 0.1667, 0.8333, 0.2216], ["Ga", 0.0, 0.0, 0.2216], ["Ga", 0.1667, 0.3333, 0.2216], ["Ga", 0.3333, 0.6667, 0.2216], ["Ga", 0.3333, 0.1667, 0.2216], ["Ga", 0.5, 0.5, 0.2216], ["Ga", 0.6667, 0.8333, 0.2216], ["Ga", 0.5, 0.0, 0.2216], ["Ga", 0.6667, 0.3333, 0.2216], ["Ga", 0.8333, 0.6667, 0.2216], ["Ga", 0.8333, 0.1667, 0.2216], ["N", 0.1667, 0.6667, 0.2353], ["N", 0.3333, 1.0, 0.2353], ["N", 0.1667, 0.1667, 0.2353], ["N", 0.3333, 0.5, 0.2353], ["N", 0.5, 0.8333, 0.2353], ["N", 0.5, 0.3333, 0.2353], ["N", 0.6667, 0.6667, 0.2353], ["N", 0.8333, 1.0, 0.2353], ["N", 0.6667, 0.1667, 0.2353], ["N", 0.8333, 0.5, 0.2353], ["N", 0.0, 0.8333, 0.2353], ["N", 1.0, 0.3333, 0.2353], ["H", 0.3333, 1.0, 0.2571], ["H", 0.1667, 0.1667, 0.2571], ["H", 0.3333, 0.5, 0.2571], ["H", 0.5, 0.8333, 0.2571], ["H", 0.6667, 0.6667, 0.2571], ["H", 0.6667, 0.1667, 0.2571], ["H", 0.8333, 0.5, 0.2571], ["H", 0.0, 0.8333, 0.2571], ["H", 1.0, 0.3333, 0.2571], ["O", 0.5648, 0.4983, 0.8363], ["Ho", 0.0966, 0.9072, 0.7367], ["O", 0.3254, 0.0262, 0.8065], ["Ho", 0.1419, 0.4518, 0.6625], ["O", 0.0816, 0.9377, 0.7851], ["O", 0.8348, 0.6894, 0.9596], ["Ho", 0.815, 0.802, 0.6624], ["Ho", 0.9729, 0.3196, 0.934], ["O", 0.0876, 0.2653, 0.6935], ["Ho", 0.3159, 0.69, 0.7329], ["Ho", 0.1518, 0.1468, 0.662], ["O", 0.1572, 0.3385, 0.9594], ["Al", 0.8534, 0.8485, 0.9465], ["Al", 0.4575, 0.3181, 0.8318], ["O", 0.9771, 0.478, 0.9601], ["O", 0.8727, 0.7712, 0.8211], ["O", 0.6791, 0.7199, 0.7755], ["Ho", 0.9075, 0.7901, 0.8698], ["Ho", 0.7587, 0.3209, 0.8633], ["Ho", 0.1315, 0.3491, 0.8348], ["O", 0.1871, 0.8424, 0.6381], ["O", 0.6794, 0.9418, 0.7963], ["O", 0.2007, 0.0305, 0.698], ["Al", 0.0103, 0.5307, 0.8212], ["O", 0.6086, 0.1504, 0.8014], ["Ho", 0.5785, 0.5603, 0.8802], ["O", 0.7888, 0.5779, 0.8857], ["O", 0.9875, 0.978, 0.6392], ["O", 0.4862, 0.5063, 0.6396], ["Ho", 0.5069, 0.252, 0.9303], ["O", 0.659, 0.352, 0.6392], ["Ho", 0.2306, 0.1716, 0.7876], ["O", 0.3406, 0.0468, 0.9092], ["Al", 0.6151, 0.0209, 0.8203], ["O", 0.1446, 0.7134, 0.8145], ["O", 0.8528, 0.6601, 0.6375], ["O", 0.474, 0.2992, 0.7939], ["O", 0.3353, 0.1625, 0.6414], ["O", 0.6556, 0.828, 0.6395], ["O", 0.3022, 0.5369, 0.6973], ["O", 0.1577, 0.3064, 0.6356], ["O", 0.1342, 0.9123, 0.8504], ["O", 0.7006, 0.8569, 0.9592], ["O", 0.6677, 0.3648, 0.9599], ["Ho", 0.8862, 0.5594, 0.9277], ["Ho", 0.1978, 0.5976, 0.8809], ["Al", 0.47, 0.1443, 0.78], ["O", 0.3608, 0.326, 0.7061], ["Ho", 0.3387, 0.8387, 0.9306], ["O", 0.1432, 0.7387, 0.7348], ["Ho", 0.877, 0.9291, 0.7926], ["O", 0.6296, 0.6293, 0.6879], ["Al", 0.5666, 0.7945, 0.7748], ["O", 0.0335, 0.4207, 0.7971], ["O", 0.3236, 0.0997, 0.7513], ["O", 0.8127, 0.1432, 0.9599], ["O", 0.816, 0.3458, 0.9074], ["O", 0.7086, 0.7813, 0.8714], ["O", 0.5506, 0.7917, 0.7373], ["O", 0.2052, 0.4717, 0.7479], ["Al", 0.1501, 0.883, 0.8138], ["Ho", 0.3603, 0.9856, 0.665], ["O", 0.9064, 0.2661, 0.7516], ["O", 0.4233, 0.6323, 0.8937], ["Ho", 0.719, 0.7553, 0.7268], ["O", 0.4823, 0.168, 0.696], ["O", 0.9934, 0.9928, 0.9638], ["O", 0.0443, 0.1933, 0.7985], ["O", 0.3467, 0.8282, 0.8833], ["Al", 0.6602, 0.992, 0.9478], ["O", 0.9059, 0.9383, 0.7454], ["Ho", 0.329, 0.4846, 0.9305], ["O", 0.4755, 0.4174, 0.9168], ["Ho", 0.4674, 0.669, 0.6665], ["O", 0.2986, 0.6277, 0.6378], ["O", 0.7238, 0.4059, 0.7004], ["O", 0.1485, 0.4014, 0.9023], ["Ho", 0.0241, 0.6788, 0.6605], ["O", 0.5948, 0.9574, 0.9142], ["O", 0.9273, 0.7414, 0.7016], ["Al", 0.6412, 0.2333, 0.7151], ["O", 0.9457, 0.8777, 0.9139], ["O", 0.8247, 0.1745, 0.6398], ["O", 0.9936, 0.4947, 0.6356], ["O", 0.8257, 0.46, 0.8204], ["O", 0.7451, 0.1714, 0.6987], ["Ho", 0.5616, 0.8562, 0.8756], ["O", 0.511, 0.9915, 0.9624], ["Ho", 0.3535, 0.008, 0.8632], ["Ho", 0.8161, 0.3411, 0.6628], ["O", 0.2787, 0.2717, 0.832], ["O", 0.8094, 0.5193, 0.764], ["O", 0.3352, 0.1794, 0.9603], ["O", 0.0061, 0.5068, 0.6887], ["O", 0.453, 0.8787, 0.8323], ["Ho", 0.5465, 0.4061, 0.6716], ["O", 0.5217, 0.0236, 0.6368], ["O", 0.1897, 0.8621, 0.9599], ["O", 0.3485, 0.6676, 0.9569], ["O", 0.6998, 0.0958, 0.8527], ["O", 0.3882, 0.7315, 0.7812], ["Ho", 0.1609, 0.0073, 0.9359], ["O", 0.0061, 0.4475, 0.854], ["O", 0.4443, 0.8527, 0.6844], ["O", 0.6021, 0.2117, 0.7507], ["O", 0.2716, 0.5729, 0.8348], ["O", 0.5177, 0.2418, 0.858], ["O", 0.1002, 0.6639, 0.912], ["Al", 0.3472, 0.1672, 0.7164], ["Ho", 0.7202, 0.5762, 0.8024], ["Ho", 0.7876, 0.3231, 0.7802], ["O", 0.1423, 0.2266, 0.747], ["Al", 0.0706, 0.327, 0.769], ["O", 0.7889, 0.9335, 0.6941], ["Ho", 0.9137, 0.1227, 0.7212], ["Al", 0.231, 0.3707, 0.7193], ["Ho", 0.6628, 0.0004, 0.6666], ["Ho", 0.9246, 0.565, 0.7248], ["Al", 0.3196, 0.7246, 0.8151]]}, "definitions": "The barrier for holes is the channel's valence edge less the insulator's, and that for electrons is the insulator's conduction edge less the channel's. By our own rule, the glass's valence edge passes over one filled level for every 20 anions, which in oxides usually puts it 0.2 to 0.7 eV under the highest, and with nitrogen can put it further. Its conduction edge passes over up to as many empty levels that are spread over fewer than ten atoms.", "run_times": ["r²SCAN and HSE06 on the channel's crystal in our DFT code (4 atoms): 11 s on 16 vCPUs (Intel Xeon).", "melt, quench and vibrations of the glass with PET-MAD, 6 runs (100 atoms): 816 to 1,020 s each on 4 vCPUs (Intel Xeon).", "r²SCAN relaxation of the glass in our DFT code, 6 runs (100 atoms): 86 to 405 s each on 16 vCPUs (AMD EPYC).", "levels of the glass in our DFT code, once with HSE06 and twice with dielectric-dependent PBE0, 6 runs (100 atoms): 172 to 600 s each on 16 vCPUs (AMD EPYC, Intel Xeon).", "melt and quench of the insulator on the channel with PET-MAD, 10 runs (287 atoms): 659 to 1,986 s each on 16 vCPUs (AMD EPYC, Intel Xeon).", "r²SCAN relaxation of the stack in our DFT code, 10 runs (377 atoms): 459 to 1,254 s each on 16 vCPUs (AMD EPYC, Intel Xeon)."]}